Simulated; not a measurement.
{"formula": "BiIrS2", "space_group": "R-3m", "property": "Mössbauer parameters", "of": {"nucleus": "193Ir"}, "method": {"name": "r²SCAN", "program": "dft", "known_error": "These runs use's own PAW data, which differ from the ground state's."}, "notes": ["Spin–orbit coupling is left out, which can move the gradients at and beside Bi and Ir. In our tests it moved some heavy elements' by next to nothing, and Bi's in Bi₂Se₃ by over half."], "structure": {"cell": {"a": 3.566, "c": 24.17}, "sites": [["Bi", "3a", 0, 0, 0], ["Ir", "3b", 0, 0, 0.5], ["S", "6c", 0, 0, 0.1181]], "relaxed_in": "r²SCAN", "starting_structure": "a calculated one from the Open Quantum Materials Database"}, "values": {"sites": {"Ir": {"isomer_shift_mm_per_s": -0.44, "quadrupole_splitting_mm_per_s": 2.14, "Vzz_1e21_V_per_m2": 13.9, "asymmetry": 0, "Vzz_axis": "along c"}}}, "ground_state": {"method": "r²SCAN", "program": "dft", "energy_above_hull_meV_per_atom": 39, "magnetic_order": "none"}, "notes_on_the_results": {"notes": ["The parameters are for atoms at rest. Velocities are for the γ ray of 73 keV. The splitting has the sign of eQVzz, for the ground level's tabulated quadrupole moment Q of +751 mb (Stone, IAEA, INDC(NDS)-0833, 2021).", "By Löwdin's projections in the DFT code, Ir's d orbitals hold 7.84 electrons, and dxy + dx²−y² − (dxz + dyz)/2 − dz² is −0.02, with z along the axis of Vzz. These counts move charge from anions to cations, so they compare only between sites with like neighbours, and to about 0.03 electron. A positive imbalance makes Vzz more positive, but uneven p orbitals, which aren't counted, often outweigh it.", "The isomer shift is against Ir metal, from the density at the nucleus by a straight line that is fitted to the measured shifts of 7 sites. So few sites make the known error itself unsure, and five of them are complex ions, which we calculated in salts of our own choice.", "The remaining notes are on the crystal's structure and ground state.", "Spin–orbit coupling takes the ground state's density of states at the Fermi level from 0.16 to 0.20 per eV per atom."]}, "run_times": {"this_property": ["r²SCAN single point with electric field gradients (4 atoms, 12,500 k-points): 80 s on 4 vCPUs (Intel Xeon).", "r²SCAN single point with electric field gradients on a coarser k-mesh as a check (4 atoms, 5,488 k-points): 34 s on 4 vCPUs (Intel Xeon).", "r²SCAN single point (4 atoms, 2,700 k-points): 21 s on 4 vCPUs (AMD EPYC).", "Together these used 9.0 vCPU-minutes."]}}